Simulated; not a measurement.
{"formula": "V6SnSi", "space_group": "Pm-3", "property": "optical response and colour of a metal", "method": {"name": "r²SCAN", "program": "dft", "known_error": "In our tests on 21 metals, its reflectance near 633 nm missed the measured one by 4 percentage points in the median, but by 19 to 28 in copper, TiN and AuAl₂, and in an earlier test by 38 in VN."}, "notes": ["The spectrum is that of independent particles, without local fields or spin–orbit coupling. The free electrons' damping isn't calculated, but taken as 0.1 eV. The transitions between bands are smeared by 0.1 eV, and their lifetimes, which would smooth peaks and dips, are left out.", "A reflectance is a flat surface's at normal incidence, and the colour is that of its mirror reflection in daylight. They and ε are means over polarisations. The film is free-standing and has that mean ε, and the sunlight is AM1.5G. The sphere is far smaller than the wavelength, and a value for a range is a mean over photon energy. The dip is the lowest clear local minimum from 390 to 750 nm, and its place is only rough.", "These are the figures of the magnetic order that is given, and can change much with that order. The plasma energy and colour can be far off if the moments are false.", "The lowest plasmon is taken as the first energy at which ε₁ rises through zero with an ε₂ under 2, or under 5 if that zero is sharp. The strongest peak of energy loss can lie far higher. Over 8 eV ε₁ often grazes zero, so the plasmon can be many eV wide, and another zero could have counted. Its energy hasn't been tested against measurement."], "caution": "The crystal's structure or ground state is in some doubt; see the notes after the results.", "structure": {"cell": {"a": 4.81}, "sites": [["V", "6f", 0.2668, 0, 0.5], ["Sn", "1a", 0, 0, 0], ["Si", "1b", 0.5, 0.5, 0.5]], "relaxed_in": "r²SCAN", "starting_structure": "a calculated one from the Materials Project"}, "values": {"unscreened_plasma_energy_of_free_electrons_eV": 3.23, "lowest_plasmon_eV": 19.77, "interband_onset_eV": null, "reflectance_percent": {"450 nm": 56, "550 nm": 56, "633 nm": 62, "650 nm": 62}, "permittivity_at_633_nm": {"ε1": -3.2, "ε2": 29}, "dip_in_reflectance": {"wavelength_nm": 440, "reflectance_percent": 55}, "interband_ε2": {"0.5 eV": 74, "0.75 eV": 55, "1 eV": 51, "1.25 eV": 39, "1.5 eV": 29, "2 eV": 27, "3 eV": 20, "5 eV": 8.5}, "plasmonic_quality_−ε1/ε2_at_633_nm": 0.11, "colour_CIELAB": {"L*": 80, "a*": 3, "b*": 1, "C*": 3}, "sunlight_absorbed_by_an_opaque_piece_percent": 38, "daylight_through_a_10_nm_film_percent": 18, "absorption_of_a_small_sphere_in_water_um2_per_um3": {"400 to 700 nm": 11, "700 to 1350 nm": 4.0}, "mean_interband_ε2_from_800_to_2500_nm": 47}, "ground_state": {"method": "r²SCAN", "program": "dft", "energy_above_hull_meV_per_atom": 48, "magnetic_order": "ferromagnetic", "kind_of_order_is_decided_in_this_method": false}, "notes_on_the_results": {"notes": ["The mean ε₁ first rises through zero at 0.84 eV, but with an ε₂ of 53 that is too damped to count as a plasmon. The lowest zero that is sharp, or has little loss, is the plasmon at 19.77 eV.", "The mean ε₂ of the transitions between bands is already over 1 at 0.3 eV, the lowest energy that is looked at, so no onset is given. A clear window, in which it stays under 1 just above the plasmon, is looked for only where the plasmon lies under 5 eV.", "The absorption of a small sphere of it in water has no strong, clear peak between 0.5 and 5 eV, but rises to 58 μm² per μm³ by 5 eV. The sphere's plasmon needs ε₁ near −3.5 and a small ε₂.", "The remaining notes are on the crystal's structure and ground state.", "The magnetic order is undecided, since the lowest states are too close to rank with confidence. DFT often gives a metal weak moments that the real one lacks, so this one's may not be real."]}, "run_times": {"this_property": ["r²SCAN single point with independent-particle optics (8 atoms, 864 k-points, 116 bands, k·p interpolation between the k-points, spin-polarised): 92 s on 4 vCPUs (AMD EPYC)."]}}